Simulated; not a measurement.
{"material": "amorphous C₇₁H₂₉ at 2.813 g/cm³", "family": "covalent amorphous films", "design": {"base": "C", "second": "H", "second_percent": 29, "third": null, "third_percent": 0, "fourth": null, "fourth_percent": 0, "packing": 100}, "nominal_atomic_percent": {"C": 71.0, "H": 29.0}, "method": "One cell of this glass, which learned potentials quenched from the melt and DFT then relaxed. One cell's values scatter about the glass's. Springs hindered gas molecules from forming while it was hot, and where there is Si they also hinder any O from bonding to C or H. The density is an input. So fast a quench leaves far more dangling bonds than a real film has, and the composition may really crystallise or unmix. VASP then calculated the cells in r²SCAN+rVV10 at one k-point, without spin. A cell counts as relaxed if no force is over 0.15 eV/Å. A learned potential proposes how the ions follow a strain or a field, and directions in which it slides are pinned. That can leave one cell's modulus a fifth too high. The moduli are Voigt's averages, an upper bound. Neighbours are counted within 0.4 Å of the sum of their covalent radii but not across four-membered rings, and their means are over the atoms other than hydrogen. The mean bond length averages each kind of bond's median, and leaves out bonds to hydrogen. The formation energy is from the elements' crystals and molecules, whose runs had their own cutoff and k-meshes, with no correction. The electrons' responses are plain r²SCAN's. The spectrum is of independent electrons on a finer mesh, with the empty bands raised by HSE06's shift. The index is at 633 nm, from ε∞ in a finite field, with that spectrum's dispersion. A defect's absorption can pull a cell's index below √ε∞.", "check_against_measurements": {"summary": "Against measurements on deposited films, at their measured densities, this method's mean error, and its root-mean-square error in a change, were: Young's modulus 15% high and 31% (9 cases, and 4 with no value); index 31% high and 76% (10 cases, and 7 with no value); dielectric constant κ 4% low and 23% (13 cases, and 1 with no value). Over amorphous materials of all sorts, they were 1% high and 2% for 50 bond lengths, and 1% high and 13% for 53 coordination numbers. The index did no better than predicting no change. No formation energy or thermal conductivity was compared.", "properties": {"Young's modulus": {"bar": "missed, with an error in a change of 31%, against a bar of 22% and 143% for predicting no change", "least_change_taken_as_resolved": "37%"}, "dielectric constant κ": {"bar": "missed, with an error in a change of 23%, against a bar of 15% and 40% for predicting no change", "least_change_taken_as_resolved": "27%"}, "mean bond length": {"bar": "missed, with an error in a change of 2.7% among films, against a bar of 2% and 22% for predicting no change", "least_change_taken_as_resolved": "4%"}, "mean coordination number": {"bar": "missed, with an error in a change of 13% (15% among films), against a bar of 10% and 69% for predicting no change", "least_change_taken_as_resolved": "17%"}}, "failed": {"refractive index": "an error in a change of 76%, against a bar of 3.5% and 18% for predicting no change"}}, "atoms_in_the_cell": {"C": 88, "H": 36}, "density_g_per_cm3": 2.813, "youngs_modulus_gpa": 532.483, "mean_coordination": 3.75, "mean_bond_length_angstrom": 1.509, "formation_energy_ev_per_atom": 0.42, "pressure_gpa": 28.873, "bulk_modulus_gpa": 324.866, "shear_modulus_gpa": 217.018, "hse06_gap_between_levels_at_gamma_ev": 0.351, "failures": ["It gave no response to a field. Its gap in r²SCAN is under 0.25 eV, which is too narrow for a finite field."], "structure_from_the_learned_potential": {"cubic_cell_side_angstrom": 8.642, "positions_angstrom": {"C": [[2.008, 5.115, 6.063], [4.234, 1.367, 8.552], [1.54, 8.54, 7.372], [1.958, 7.107, 7.557], [7.892, 7.033, 3.409], [7.029, 5.845, 3.464], [2.006, 5.689, 1.026], [0.934, 4.865, 0.432], [3.563, 5.307, 7.638], [6.716, 0.967, 7.96], [3.434, 5.03, 0.527], [0.327, 1.154, 5.058], [8.041, 3.504, 4.912], [5.719, 3.93, 2.713], [4.964, 3.16, 1.645], [7.6, 3.604, 6.152], [5.992, 8.125, 1.787], [0.823, 3.368, 0.779], [3.379, 6.756, 7.111], [2.774, 4.372, 6.87], [4.664, 1.318, 3.593], [7.107, 4.824, 1.063], [6.099, 8.585, 5.832], [5.337, 3.584, 4.067], [0.276, 3.16, 2.173], [5.56, 2.129, 4.44], [4.264, 6.084, 2.648], [6.436, 7.163, 0.722], [0.299, 6.025, 5.461], [6.789, 8.112, 3.207], [4.53, 8.385, 3.978], [5.699, 1.608, 8.559], [3.775, 8.376, 5.223], [1.305, 4.993, 4.827], [1.095, 6.004, 6.827], [1.602, 8.213, 0.953], [7.233, 3.273, 0.777], [3.759, 0.893, 1.332], [1.757, 0.791, 2.854], [2.097, 1.942, 3.667], [1.483, 2.142, 5.158], [0.517, 7.249, 2.604], [6.73, 4.876, 2.515], [3.555, 2.705, 8.387], [7.954, 7.089, 0.38], [4.992, 1.964, 5.802], [6.101, 6.276, 4.569], [2.24, 2.014, 6.459], [8.437, 7.273, 4.838], [2.269, 0.618, 1.525], [0.209, 0.289, 7.624], [0.827, 3.53, 4.605], [3.486, 2.329, 3.493], [2.841, 3.028, 7.178], [4.3, 1.922, 2.288], [8.348, 2.867, 8.454], [5.923, 5.859, 7.74], [8.108, 1.398, 8.029], [3.943, 0.418, 7.453], [4.385, 8.187, 1.654], [2.108, 5.634, 3.705], [6.615, 8.275, 7.254], [3.547, 6.981, 5.715], [7.694, 2.409, 1.944], [0.323, 5.08, 7.767], [2.293, 7.057, 0.432], [1.337, 5.94, 2.473], [5.912, 2.892, 0.472], [3.8, 3.623, 0.71], [4.916, 5.027, 7.083], [4.427, 5.923, 1.127], [0.207, 7.892, 1.303], [3.378, 4.963, 3.247], [1.255, 3.105, 3.23], [3.849, 3.725, 4.058], [5.73, 7.357, 7.943], [5.891, 7.819, 4.418], [5.905, 5.727, 0.607], [4.707, 0.54, 6.131], [8.564, 3.728, 7.241], [2.515, 0.757, 7.066], [1.133, 8.374, 3.368], [8.244, 5.575, 0.392], [4.262, 7.654, 7.929], [0.766, 8.387, 4.759], [7.969, 7.761, 7.603], [3.848, 7.261, 0.625], [3.898, 7.561, 2.898]], "H": [[2.882, 0.31, 5.083], [5.134, 3.977, 7.142], [8.392, 1.459, 4.194], [6.287, 0.448, 1.415], [1.958, 3.813, 2.856], [6.744, 0.757, 5.559], [4.848, 5.204, 6.033], [2.378, 6.556, 4.196], [5.832, 4.189, 4.796], [5.192, 5.732, 4.553], [3.897, 6.214, 5.081], [3.451, 3.817, 5.058], [4.14, 2.592, 5.871], [7.636, 7.577, 5.465], [8.47, 4.113, 2.455], [6.563, 3.657, 6.379], [6.596, 1.858, 4.385], [3.093, 4.446, 2.344], [5.264, 6.026, 2.951], [0.831, 3.31, 6.854], [6.909, 5.65, 7.358], [7.878, 1.436, 1.533], [8.046, 5.487, 5.694], [7.233, 0.453, 3.28], [6.992, 2.316, 2.75], [8.346, 0.167, 1.531], [5.695, 2.288, 6.545], [1.594, 8.096, 5.384], [5.623, 3.582, 8.348], [6.507, 6.11, 5.556], [2.84, 7.672, 2.977], [1.751, 2.846, 0.648], [7.405, 3.459, 4.069], [8.271, 7.023, 6.922], [8.335, 1.245, 5.91], [0.536, 5.234, 2.473]]}}, "structure_relaxed_by_dft": {"cubic_cell_side_angstrom": 8.642, "positions_angstrom": {"C": [[2.031, 5.127, 6.062], [4.231, 1.369, 8.558], [1.543, 8.532, 7.374], [1.967, 7.099, 7.567], [7.904, 7.049, 3.415], [7.052, 5.842, 3.464], [2.016, 5.698, 1.031], [0.937, 4.87, 0.437], [3.563, 5.313, 7.645], [6.72, 0.969, 7.965], [3.429, 5.044, 0.524], [0.3, 1.163, 5.062], [8.035, 3.515, 4.914], [5.719, 3.932, 2.704], [4.956, 3.159, 1.643], [7.582, 3.628, 6.154], [6.005, 8.129, 1.788], [0.821, 3.368, 0.786], [3.371, 6.76, 7.121], [2.77, 4.36, 6.886], [4.662, 1.315, 3.599], [7.116, 4.826, 1.057], [6.096, 8.585, 5.829], [5.338, 3.572, 4.066], [0.264, 3.15, 2.179], [5.57, 2.12, 4.436], [4.273, 6.076, 2.643], [6.441, 7.158, 0.718], [0.304, 6.025, 5.459], [6.792, 8.114, 3.217], [4.527, 8.377, 3.981], [5.699, 1.616, 8.547], [3.744, 8.394, 5.211], [1.306, 5.003, 4.828], [1.106, 6.012, 6.83], [1.598, 8.238, 0.938], [7.234, 3.273, 0.767], [3.762, 0.884, 1.341], [1.749, 0.793, 2.862], [2.093, 1.944, 3.68], [1.474, 2.137, 5.167], [0.522, 7.247, 2.607], [6.761, 4.879, 2.52], [3.565, 2.703, 8.392], [7.958, 7.095, 0.376], [4.985, 1.969, 5.794], [6.104, 6.272, 4.569], [2.236, 2.005, 6.473], [8.43, 7.275, 4.843], [2.259, 0.634, 1.523], [0.214, 0.291, 7.626], [0.824, 3.531, 4.612], [3.488, 2.316, 3.498], [2.85, 3.03, 7.182], [4.294, 1.923, 2.288], [8.354, 2.871, 8.453], [5.922, 5.844, 7.73], [8.113, 1.401, 8.045], [3.945, 0.418, 7.455], [4.404, 8.188, 1.658], [2.125, 5.637, 3.716], [6.619, 8.267, 7.246], [3.499, 6.98, 5.703], [7.681, 2.4, 1.937], [0.332, 5.083, 7.769], [2.294, 7.065, 0.434], [1.354, 5.946, 2.48], [5.91, 2.907, 0.451], [3.794, 3.62, 0.72], [4.909, 5.017, 7.07], [4.431, 5.927, 1.125], [0.202, 7.889, 1.314], [3.38, 4.956, 3.247], [1.249, 3.101, 3.237], [3.852, 3.717, 4.054], [5.739, 7.349, 7.944], [5.89, 7.816, 4.425], [5.911, 5.722, 0.603], [4.695, 0.542, 6.127], [8.559, 3.73, 7.237], [2.52, 0.751, 7.072], [1.148, 8.375, 3.391], [8.251, 5.582, 0.381], [4.27, 7.652, 7.923], [0.751, 8.394, 4.777], [7.975, 7.759, 7.601], [3.861, 7.267, 0.625], [3.912, 7.552, 2.888]], "H": [[2.861, 0.333, 5.033], [5.099, 3.961, 7.124], [8.372, 1.47, 4.19], [6.321, 0.45, 1.423], [1.93, 3.813, 2.856], [6.731, 0.764, 5.557], [4.834, 5.178, 6.017], [2.397, 6.565, 4.216], [5.837, 4.171, 4.797], [5.209, 5.712, 4.525], [4.04, 6.27, 5.14], [3.445, 3.794, 5.044], [4.131, 2.59, 5.831], [7.618, 7.555, 5.463], [8.449, 4.089, 2.472], [6.539, 3.702, 6.36], [6.611, 1.862, 4.382], [3.091, 4.457, 2.34], [5.262, 5.998, 2.955], [0.818, 3.327, 6.824], [6.907, 5.625, 7.352], [7.858, 1.426, 1.51], [8.061, 5.462, 5.686], [7.228, 0.46, 3.295], [6.972, 2.294, 2.74], [8.327, 0.15, 1.567], [5.675, 2.296, 6.55], [1.569, 8.113, 5.419], [5.616, 3.599, 8.338], [6.515, 6.076, 5.549], [2.852, 7.649, 2.948], [1.757, 2.853, 0.677], [7.401, 3.498, 4.069], [8.282, 7.019, 6.923], [8.305, 1.276, 5.912], [0.565, 5.227, 2.494]]}}, "run_times": ["melt and quenches on learned NEPs in LAMMPS, and an anneal on PET-MAD-S 1.6, 6 runs (124 to 125 atoms): 8,427 to 10,333 s each on 4 vCPUs (AMD EPYC).", "r²SCAN+rVV10 relaxation in VASP, 6 runs (124 to 125 atoms): 251 to 1,574 s each on 16 vCPUs (AMD EPYC, Intel Xeon).", "r²SCAN response to a field in VASP, with no result, 3 runs: 74 to 193 s each on 16 vCPUs (AMD EPYC).", "r²SCAN+rVV10 elastic constants in VASP, 6 runs (124 to 125 atoms): 395 to 2,418 s each on 16 vCPUs (AMD EPYC, Intel Xeon).", "HSE06 levels in VASP, 4 runs (124 to 125 atoms): 230 to 1,165 s each on 16 vCPUs (AMD EPYC, Intel Xeon).", "r²SCAN optical spectrum in VASP, 4 runs (124 to 125 atoms): 338 to 447 s each on 16 vCPUs (AMD EPYC).", "r²SCAN response to a field in VASP (125 atoms): 1,429 s on 16 vCPUs (AMD EPYC).", "r²SCAN+rVV10 force constants in VASP (125 atoms): 247 s on 16 vCPUs (Intel Xeon)."]}